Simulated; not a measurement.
{"formula": "V6CrFe2", "space_group": "P-3m1", "property": "magnetic ground state among collinear orders", "method": {"name": "r²SCAN", "program": "dft", "known_error": "On metals of V to Ni other than oxides and halides in our tests, it told rightly whether a magnet has a net moment or is an antiferromagnet in 82 of 96, made strong magnets' net moments 14% too large on average, and gave moments to 13 of 22 that have no magnetic order. Its competing phases and elements may have used any of our builds. Put on one zero, their energies agreed within 0.13 meV per atom in nine of ten, but about one magnetic run in fifty ended in another state."}, "notes": ["The moments are spins alone, and a site's is that within a sphere whose radius is about 0.4 of its atom's shortest bond.", "A label such as V1 counts that element's sites, in the structure's order.", "The polarisation is averaged over about 0.1 eV.", "Moments that are too large can reverse the polarisation's sign, as they do in iron.", "r²SCAN puts the magnetic metals Cr, Fe and Co too low in energy beside many of their compounds, so one that has been made can seem unstable, most of all where that element is among its competing phases.", "In our tests r²SCAN made most magnetic metals' net moments too large, a few by over half. A weak moment can be several times too large, and even a large one may not be real."], "caution": "Some of these results are doubtful; see the notes after them.", "structure": {"cell": {"a": 4.1, "c": 7.78}, "sites": [["V", "2c", 0, 0, 0.336], ["V", "2d", "1/3", "2/3", 0.1115], ["V", "2d", "1/3", "2/3", 0.7707], ["Cr", "1a", 0, 0, 0], ["Fe", "2d", "1/3", "2/3", 0.4482]], "relaxed_in": "r²SCAN", "starting_structure": "a calculated one from the Alexandria database"}, "values": {"magnetic_order": "ferrimagnetic", "kind_of_order_is_decided_in_this_method": true, "net_moment_μB_per_formula_unit": 1.3, "magnetisation_T": 0.13, "site_moments_μB": {"V1": -0.91, "V2": 0.59, "V3": -0.42, "Cr": -1.12, "Fe": 2.28}, "spin_polarisation_at_fermi_level_percent": 13, "list_of_orders": [{"order": "the ground state's order (spins opposed in none of the Fe–Fe pairs at 2.50 Å, all of the Fe–V3 pairs at 2.51 Å and none of the Cr–V1 pairs at 2.61 Å)", "energy_meV_per_magnetic_atom": 0}, {"order": "spins opposed in 1/3 of the Fe–Fe pairs at 2.50 Å, all of the Fe–V3 pairs at 2.51 Å and all of the Cr–V1 pairs at 2.61 Å (0.5 μB on Cr)", "energy_meV_per_magnetic_atom": 46}, {"order": "spins opposed in all of the Fe–Fe pairs at 2.50 Å and all of the Fe–V3 pairs at 2.51 Å (1.0 μB on V and no moment on Cr)", "energy_meV_per_magnetic_atom": 68}]}, "ground_state": {"method": "r²SCAN", "program": "dft", "energy_above_hull_meV_per_atom": 54}, "notes_on_the_results": {"notes": ["By their coarse meshes of k-points, the list's energies can be several meV off.", "Spins are parallel out to 2.50 Å, and opposed in all of the Cr–V2 pairs at 2.52 Å and in all of the Fe–V1 pairs at 2.52 Å. That leaves out the V atoms with smaller moments.", "This is the lowest state found from 69 collinear starts. The list's distances and energies, per magnetic atom, are from rougher runs with fewer k-points, on the structure relaxed from parallel spins. Some spins of a parallel start turned over by themselves, so there is no relaxed parallel state to compare with. The list leaves out further states, from +78 up. The atoms that count as magnetic here are 2/3 of the V, all of the Cr and all of the Fe."]}}